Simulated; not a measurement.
{"formula": "Hf4Cu2AsP", "space_group": "Pm", "property": "optical response and colour of a metal", "method": {"name": "r²SCAN", "program": "dft", "known_error": "In our tests on 21 metals, its reflectance near 633 nm missed the measured one by 4 percentage points in the median, but by 19 to 28 in copper, TiN and AuAl₂, and in an earlier test by 38 in VN."}, "notes": ["The spectrum is that of independent particles, without local fields or spin–orbit coupling. The free electrons' damping isn't calculated, but taken as 0.1 eV. The transitions between bands are smeared by 0.1 eV, and their lifetimes, which would smooth peaks and dips, are left out.", "A reflectance is a flat surface's at normal incidence, and the colour is that of its mirror reflection in daylight. They and ε are means over polarisations. The film is free-standing and has that mean ε, and the sunlight is AM1.5G. The sphere is far smaller than the wavelength, and a value for a range is a mean over photon energy.", "r²SCAN puts the filled d bands of Cu too high, so any transitions from them begin too low, in a true metal by some tenths of an eV.", "The lowest plasmon is taken as the first energy at which ε₁ rises through zero with an ε₂ under 2, or under 5 if that zero is sharp. The strongest peak of energy loss can lie far higher. Over 8 eV ε₁ often grazes zero, so the plasmon can be many eV wide, and another zero could have counted. Its energy hasn't been tested against measurement."], "values": {"unscreened_plasma_energy_of_free_electrons_eV": 3.93, "least_unscreened_plasma_energy_over_polarisations_eV": 2.45, "polarisation_of_plasmon_and_onset": "in the direction in which the crystal conducts best", "lowest_plasmon_eV": 18.58, "interband_onset_eV": null, "reflectance_percent": {"450 nm": 42, "550 nm": 40, "633 nm": 43, "650 nm": 43}, "permittivity_at_633_nm": {"ε1": 5.0, "ε2": 14}, "interband_ε2": {"0.5 eV": 37, "0.75 eV": 30, "1 eV": 20, "1.25 eV": 16, "1.5 eV": 14, "2 eV": 13, "3 eV": 12, "5 eV": 11}, "colour_CIELAB": {"L*": 70, "a*": 2, "b*": -1, "C*": 2}, "sunlight_absorbed_by_an_opaque_piece_percent": 51, "daylight_through_a_10_nm_film_percent": 33, "width_of_hyperbolic_range_eV": 0.0, "absorption_of_a_small_sphere_in_water_um2_per_um3": {"400 to 700 nm": 13, "700 to 1350 nm": 7.8}, "mean_interband_ε2_from_800_to_2500_nm": 22}, "structure": {"cell": {"a": 5.255, "b": 3.633, "c": 7.542, "beta": 110.27}, "sites": [["Hf", "1a", 0, 0, 0], ["Hf", "1a", 0.497, 0, 0.4892], ["Hf", "1b", 0.0513, 0.5, 0.635], ["Hf", "1b", 0.5592, 0.5, 0.1475], ["Cu", "1a", 0.9205, 0, 0.3537], ["Cu", "1b", 0.6491, 0.5, 0.7771], ["As", "1a", 0.4126, 0, 0.8584], ["P", "1b", 0.1407, 0.5, 0.2774]], "relaxed_in": "r²SCAN", "starting_structure": "a calculated one from the Open Quantum Materials Database"}, "ground_state": {"method": "r²SCAN", "program": "dft", "energy_above_hull_meV_per_atom": 4, "magnetic_order": "none"}, "notes_on_the_results": {"notes": ["The free electrons' plasma energy is 3.93 eV (5.5 along b, 3.2 at 5° from a and 2.5 nearly perpendicular to the ab plane). The plasmon is given for light polarised in the direction in which the crystal conducts best. That polarisation's ε₁ first rises through zero at 1.52 eV, but with an ε₂ of 10 that is too damped to count as a plasmon. The lowest zero that is sharp, or has little loss, is the plasmon at 18.58 eV.", "For light polarised in the direction in which the crystal conducts best, the ε₂ of the transitions between bands is already over 1 at 0.3 eV, the lowest energy that is looked at, so no onset is given. A clear window, in which it stays under 1 just above the plasmon, is looked for only where the plasmon lies under 5 eV.", "At 633 nm, depending on the polarisation, the reflectance runs from 41 to 45%, a contrast of 3 points by the unrounded values.", "The absorption of a small sphere of it in water has no strong, clear peak between 0.5 and 5 eV, but rises to 44 μm² per μm³ by 5 eV. The sphere's plasmon needs ε₁ near −3.5 and a small ε₂.", "From 5.35 eV to 7.14 eV, ε₁ is negative for one polarisation and positive for another, and that is the widest of several such stretches. But to count as hyperbolic it has to be larger in size than ε₂ in both, and no such range is 0.05 eV wide. Within that stretch it comes nearest at 6.20 eV, where ε is −1.5 + 9.3i along b and 1.7 + 8.2i perpendicular to the bc plane."]}, "run_times": {"this_property": ["r²SCAN single point with independent-particle optics (8 atoms, 420 k-points, 210-point k-mesh for the optics, 144 bands, k·p interpolation between the k-points): 3.2 min on 4 vCPUs (AMD EPYC)."]}}